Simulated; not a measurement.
{"property": "core-level binding energies and their shifts (XPS)", "surface": "bare monoclinic HfO₂(001)", "species": "C2H4 (ethylene), adsorbed whole. 1 of its C is bonded to 1 Hf of the surface; 1 of its C is bonded to 1 O of the surface. Within the slab 1 Hf–O bond opened and 1 Hf–O bond formed.", "structure_from": "r²SCAN+rVV10 in our DFT code relaxed it, after a search with a learned potential. It's the lowest structure found in which the adsorbate stays whole, and its reactions, which may lead lower, weren't searched for. In that functional it lies at -1.24 eV from the clean slab and the free adsorbate.", "series": ["Core levels after adsorption of C2H4 on monoclinic HfO₂(001), changing how the surface is ended"], "slab": "The slab was cut from the bulk crystal, with 4 trilayers, of which the lowest is held. Its back is bare and relaxed. Here its cell has 64 O, 32 Hf, 2 C and 4 H in all, on 1.06 nm², which makes 0.95 of the added species per nm². The clean face is metastable, as a rearranged form of a slab of 96 atoms lies about 0.4 eV lower in r²SCAN+rVV10.", "definition": "A binding energy is the energy that takes one electron out of that atom's core shell, with the other electrons relaxed and the nuclei held, as in the main line of an X-ray photoelectron spectrum (XPS). It counts from the clean face's vacuum level, with the substrate's own lines held where they are on the clean face, as spectra are aligned in practice. A measured spectrum counts from the sample's Fermi level, and so lies several eV lower, so it's the distances between the lines here, the substrate's included, that compare with one. A shift is this line less the other, so that a positive one is a higher binding energy. Its initial-state part is the change in the depth of the shell's Kohn–Sham level without a hole, and its final-state part is the rest, which is negative where the hole is better screened. Satellites, multiplets and vibrations are left out.", "method": "Plane-wave PAW DFT in VASP 6.6.1, in r²SCAN, HSE06 and PBEsol, all on that one structure, with a cutoff of 450 eV, real-space projectors, Gaussian smearing of 0.05 eV, the Γ point, and the Coulomb kernel cut off across the vacuum. The PAW files are O, Hf_sv_GW, C and H. Each energy is the difference of two self-consistent total energies, with and without the hole (ΔSCF). The hole is spherical and has no spin, and the rest of the core is frozen. The runs have no spin. The electron leaves the slab. Our own classical correction turns the thin slab, with a hole in every cell, into a thick solid with one hole. It treats the hole as a charge in a layered dielectric (after Komsa and Pasquarello, Phys. Rev. Lett. 110, 095505, 2013), whose permittivity is the slab's own answer to a field in r²SCAN. With a hole the bands' fillings are held, with few or no empty bands, so VASP's warnings of too few bands and of their order are expected. The energy is minimised until a step gains under 3 meV, or for at most 16 steps (twice, if those still gain over 30), in PBEsol from the ground state's orbitals, and then in each other functional from the last one's. That aims at the state which grows out of the ground state, though where the hole pulls an empty level down, electrons can drift into it. Charges are Bader's, from critic2, and count the hole's own. They're only a rough guide to a shift, since a hole makes its atom's basin swell, and the border between two atoms of one element moves easily. So a species' gain of Bader electrons overstates what the hole draws from the slab, most of all where its atom is bonded to the surface. A bond here is a distance within about 0.4 Å of the sum of two covalent radii.", "scale": "The calculation gives only differences, so each functional is made to match one measured line of each element, which no shift depends on: C 1s at 290.84 eV in CH4 gas (as given by Wang and Chong, 2025); Hf 4f7/2 at 14.2 eV from the Fermi level in hafnium (as given by the X-Ray Data Booklet), with HSE06 made to match r²SCAN on HfCl4 gas instead; O 1s at 539.9 eV in H2O gas (as given by Ozaki et al., 2016). ", "known_errors": "Our lab check was on OH, water and small molecules on oxides, half of them on TiO₂. r²SCAN missed 14 measured shifts between two lines of one element in one sample by 0.30 eV on average, or 11% of their mean size (HSE06 by 0.31 eV and PBEsol by 0.29 eV), and by 1.1 at most, and had the right sign in 14 of the 14 of 0.2 eV or more. It missed 4 distances between lines of unlike elements by 0.34 eV on average, or 0.16% (HSE06 by 0.26 eV and PBEsol by 0.53 eV), and by 0.5 at most. That met our own marks. It had no case like this one, with such a species on this sort of substrate, so these values' errors may be larger. A transition metal's own line in a compound is less sure: r²SCAN missed 6 measured shifts of Ti, Cr, Fe and Co between gases by 0.45 eV on average, or 18% (HSE06 by 0.30 eV). The scale of Hf is set in a metallic crystal, and carries over to other materials less well. On such scales r²SCAN's binding energies of gases were off from measurements by -0.1 to +0.1 eV for Sn, -1.2 to -0.3 eV for Ti, -1.1 to -0.3 eV for Cr, +0.3 to +0.4 eV for Fe and +0.2 to +0.9 eV for Co (at most 0.3%), and no other element was tested. A distance between such a line and another element's has that error too, and shifts between like compounds should be surer. On the molecules by which we chose the PAW files, r²SCAN's shifts differed on average from those of all-electron PySCF, whose whole core relaxes, by 0.05 eV for C (1%; 10 molecules; 0.03 eV in the final-state part alone), 0.04 eV for Hf (2%; 3 molecules; 0.25 eV in the final-state part alone) and 0.03 eV for O (2%; 8 molecules; 0.05 eV in the final-state part alone). In tests on a few insulators and semiconductors, a line moved by 0.03 eV on average and 0.16 at most with the holes twice as far apart, at the same coverage (21 holes, in PBEsol); by 0.03 eV on average and 0.10 at most with a thicker slab (9 holes, in PBEsol); by 0.01 eV on average and 0.08 at most with a finer k-mesh (15 holes, in PBEsol); by 0.03 eV on average and 0.13 at most with a cutoff of 600 eV and exact projectors (9 holes, in r²SCAN). Between our thin slabs of one compound, the distance of the substrate's own lines from each other varies by up to about 0.4 eV (0.7 in SrTiO₃). No shift of a surface species from a free molecule was checked against measurements, and such a one also has the error of the face's vacuum level. The lines are for this coverage, and include the field of the species in the other cells. In three PBEsol tests outside metals, a quarter of the coverage moved a line by 0.14 to 0.37 eV, or 14 to 27% of the species' change to the vacuum level. A line also depends on its structure: bonds 0.02 Å shorter moved one molecule's Hf 4f by 0.22 eV.", "substrate": {"about": "Its own lines are of a hole on one atom near the clean slab's middle, which is only 5 Å under its outermost atoms, moved by their initial-state shifts to the mean of that element's atoms there.", "binding_energy_eV": {"Hf 4f7/2": {"r²SCAN": 22.11, "HSE06": 22.1, "PBEsol": 21.76}, "O 1s": {"r²SCAN": 536.05, "HSE06": 536.04, "PBEsol": 536.18}}, "standard_deviation_of_those_atoms'_levels_in_r²SCAN_eV": {"Hf": 0.02, "O": 0.19}, "electronic_permittivity_in_the_slab's_middle_in_r²SCAN": 4.2, "change_of_the_vacuum_level_from_the_clean_face's_in_r²SCAN_eV": -0.12}, "lines": [{"line": "C 1s", "atom": "C1", "which_is": "C in C2H4, bonded to 2 H and C, and to Hf of the surface", "atoms_like_it_with_itself": 1, "bond_lengths_ang": {"H": [1.1, 1.1], "C": [1.52], "surface Hf": [2.28]}, "height_over_the_clean_face's_outermost_heavy_atom_ang": 0.8, "binding_energy_eV": {"r²SCAN": 288.71, "HSE06": 288.78, "PBEsol": 288.82}, "shifts": [{"from": "free C2H4's C bonded to 2 H and C", "eV": {"r²SCAN": -2.13, "HSE06": -2.07, "PBEsol": -2.11}, "initial-state_part_in_r²SCAN_eV": -0.28, "final-state_part_in_r²SCAN_eV": -1.85}], "in_r²SCAN": {"bader_charge_without_and_with_the_hole_e": [-0.5, -1.23], "species'_gain_of_bader_electrons_with_the_hole": 0.34, "correction_for_the_hole's_images_already_included_eV": 3.12}}, {"line": "C 1s", "atom": "C2", "which_is": "C in C2H4, bonded to 2 H and C, and to O of the surface", "atoms_like_it_with_itself": 1, "bond_lengths_ang": {"H": [1.09, 1.1], "C": [1.52], "surface O": [1.46]}, "height_over_the_clean_face's_outermost_heavy_atom_ang": 1.2, "binding_energy_eV": {"r²SCAN": 291.43, "HSE06": 291.51, "PBEsol": 291.4}, "shifts": [{"from": "free C2H4's C bonded to 2 H and C", "eV": {"r²SCAN": 0.59, "HSE06": 0.66, "PBEsol": 0.47}, "initial-state_part_in_r²SCAN_eV": 2.03, "final-state_part_in_r²SCAN_eV": -1.44}], "in_r²SCAN": {"bader_charge_without_and_with_the_hole_e": [0.46, -0.56], "species'_gain_of_bader_electrons_with_the_hole": 0.65, "correction_for_the_hole's_images_already_included_eV": 3.16}}, {"line": "Hf 4f7/2", "atom": "Hf3", "which_is": "surface Hf bonded to 4 O, and to C of the species", "atoms_like_it_with_itself": 1, "bond_lengths_ang": {"O": [1.92, 1.95, 2.06, 2.31], "species C": [2.28]}, "height_over_the_clean_face's_outermost_heavy_atom_ang": -0.8, "binding_energy_eV": {"r²SCAN": 21.79, "HSE06": 21.76, "PBEsol": 21.51}, "shifts": [{"from": "the substrate's own line", "eV": {"r²SCAN": -0.32, "HSE06": -0.34, "PBEsol": -0.25}, "initial-state_part_in_r²SCAN_eV": -0.56, "final-state_part_in_r²SCAN_eV": 0.24}], "in_r²SCAN": {"bader_charge_without_and_with_the_hole_e": [2.48, 2.58], "correction_for_the_hole's_images_already_included_eV": 2.9}}, {"line": "O 1s", "atom": "O4", "which_is": "surface O bonded to 2 Hf, and to C of the species", "atoms_like_it_with_itself": 1, "bond_lengths_ang": {"Hf": [2.07, 2.21], "species C": [1.46]}, "height_over_the_clean_face's_outermost_heavy_atom_ang": 0.0, "binding_energy_eV": {"r²SCAN": 537.06, "HSE06": 537.06, "PBEsol": 537.17}, "shifts": [{"from": "the substrate's own line", "eV": {"r²SCAN": 1.01, "HSE06": 1.02, "PBEsol": 0.99}, "initial-state_part_in_r²SCAN_eV": 0.49, "final-state_part_in_r²SCAN_eV": 0.52}], "in_r²SCAN": {"bader_charge_without_and_with_the_hole_e": [-1.25, -0.74], "correction_for_the_hole's_images_already_included_eV": 3.0}}, {"line": "Hf 4f7/2", "atom": "Hf5", "which_is": "surface Hf bonded to 6 O", "atoms_like_it_with_itself": 1, "bond_lengths_ang": {"O": [2.03, 2.05, 2.1, 2.13, 2.21, 2.22]}, "height_over_the_clean_face's_outermost_heavy_atom_ang": -0.8, "binding_energy_eV": {"r²SCAN": 22.16, "HSE06": 22.17, "PBEsol": 21.82}, "shifts": [{"from": "the substrate's own line", "eV": {"r²SCAN": 0.05, "HSE06": 0.07, "PBEsol": 0.06}, "initial-state_part_in_r²SCAN_eV": -0.1, "final-state_part_in_r²SCAN_eV": 0.15}], "in_r²SCAN": {"bader_charge_without_and_with_the_hole_e": [2.65, 2.78], "correction_for_the_hole's_images_already_included_eV": 2.86}}], "agreement_of_the_functionals": {"shifts_whose_sign_they_agree_on": 4, "shifts_whose_sign_they_disagree_on": 0, "other_shifts_within_0.1_eV_of_zero_in_one_or_more": 1, "their_mean_span": "0.08 eV, or 9% of the shifts' mean size"}, "clean_face's_top_atoms'_binding_energies_in_r²SCAN_eV": ["O bonded to 2 Hf, 0.3 Å deep: 535.15", "Hf bonded to 5 O, 0.9 Å deep: 22.14", "Hf bonded to 6 O, 1.1 Å deep: 21.97", "O bonded to 3 Hf, 1.7 Å deep: 536.33", "O bonded to 4 Hf, 2.0 Å deep: 536.36", "O bonded to 4 Hf, 2.6 Å deep: 536.13"], "structure": {"about": "In Å, with z along the outward normal. The atoms with lines are numbered, and the rest of the species and the slab's nearest atoms follow.", "cell_ang": [[10.179, 0.0, 0.0], [0.0, 10.368, 0.0], [0.0, 0.0, 22.0]], "atoms": ["C1 0.00 0.00 0.00", "C2 1.49 0.07 0.32", "Hf3 -1.10 1.17 -1.61", "O4 2.33 -0.24 -0.83", "Hf5 3.97 0.96 -1.68", "H -0.30 -1.06 -0.11", "H -0.52 0.31 0.92", "H 1.77 1.07 0.65", "H 1.78 -0.64 1.10", "O -2.32 2.39 -0.76", "O 0.25 2.33 -2.41", "O 2.92 2.49 -0.83", "O 5.31 2.31 -2.46", "O -1.75 -0.42 -2.75", "Hf 2.16 -1.90 -2.05", "O 5.62 -0.23 -1.15", "O 3.53 -0.60 -3.05", "O 2.97 1.94 -3.40", "O -2.16 2.12 -3.44", "O -2.22 -2.87 -0.83", "O 0.36 -2.77 -2.33", "O 3.09 -3.22 -0.87", "O 1.05 -0.77 -3.67", "Hf -3.37 3.56 -1.98", "Hf -0.58 3.14 -4.29", "Hf 4.47 3.10 -4.27", "Hf 2.26 0.49 -4.66", "Hf 1.71 3.64 -1.91", "Hf -0.96 -4.11 -1.72", "Hf -2.84 0.57 -4.66", "Hf -3.34 -1.57 -1.94"]}, "run_times": ["the ground state of a slab in VASP, in PBEsol and then r²SCAN and then HSE06, with its answer to a field (102 atoms): 1,388 s on 16 vCPUs (Intel Xeon).", "a core hole of a slab in VASP, in PBEsol and then r²SCAN and then HSE06, 5 runs (102 atoms): 968 to 1,407 s each on 16 vCPUs (AMD EPYC, Intel Xeon)."]}